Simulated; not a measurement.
{"formula": "BiGaO2S", "space_group": "P4mm", "property": "second-order optical susceptibility", "method": {"name": "r²SCAN perturbation theory to third order, for the electrons at low frequency with the ions held", "program": "The DFT code, with our own scripts for the figures over directions", "known_error": "In our tests on 17 crystals with gaps over 1.5 eV in r²SCAN, a main entry was typically 15% from the one measured with infrared light and at worst 3 times it, in NaNO₂, and small entries were far rougher."}, "notes": ["The response has local fields but no excitons, and keeps r²SCAN's own gap, which is about 1.8 eV on its k-mesh, though a mesh can miss the band edges.", "d is half of χ⁽²⁾, in Voigt's notation with x, y and z along a, b and c. Symmetry, and Kleinman's at low frequency, gives the entries that aren't listed, and all change sign in the inverted crystal.", "A powder's d is Kurtz and Perry's root mean square over orientations, which ignores phase matching. The largest d is a size, without its sign.", "If spin–orbit coupling, which this response leaves out, makes the real gap narrower than r²SCAN's is without it, the electrons' response is probably larger.", "Where a cation has a lone pair, as Pb, Bi and Sn can, r²SCAN can greatly overstate the polar distortion, as it did in PbTiO₃ and Sn₂P₂S₆.", "The tests that give the known error had no compound of Bi."], "caution": "The crystal's structure or ground state is in some doubt; see the notes after the results.", "structure": {"cell": {"a": 3.781, "c": 5.647}, "sites": [["Bi", "1a", 0, 0, 0], ["Ga", "1b", 0.5, 0.5, 0.3658], ["O", "2c", 0.5, 0, 0.246], ["S", "1b", 0.5, 0.5, 0.7605]], "relaxed_in": "r²SCAN", "starting_structure": "a calculated one from the Open Quantum Materials Database"}, "values": {"powder_d_pm_per_V": 15.1, "largest_d_with_pump_and_harmonic_polarised_alike_pm_per_V": 17.4, "light_polarised_for_that_d": "at θ = 56° from z, at any φ", "d_pm_per_V": {"d31": -15.9, "d33": 5.03}, "refractive_indices_for_light_polarised": {"across c": 2.618, "along c": 2.362}, "miller_ratio_pm_per_V": 0.094}, "ground_state": {"method": "r²SCAN", "program": "dft", "energy_above_hull_meV_per_atom": 73, "magnetic_order": "none"}, "notes_on_the_results": {"notes": ["Miller's ratio is the powder's d over the cube of the mean linear susceptibility. The run bounds its own numerical error at 0.01 pm/V in an entry of d.", "The remaining notes are on the crystal's structure and ground state.", "Spin–orbit coupling narrows the gap in r²SCAN little, if at all. In our tests on such compounds of Pb, Bi or Po, that gap was typically 20 to 30% narrower than HSE06's, which may itself be too wide."]}, "run_times": {"this_property": ["r²SCAN DFPT Raman tensors and χ⁽²⁾ with their ground state (5 atoms, 144 k-points, 245-point k-mesh for the density and further k-points of its own for the field's response): 28 s on 16 vCPUs (Intel Xeon)."]}}